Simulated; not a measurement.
{"formula": "CsHgScSe3", "space_group": "Cmcm", "property": "refractive index and optical absorption", "method": {"name": "r²SCAN+rVV10 by independent particles, moved to HSE06's gap, without excitons, local fields, phonons or spin–orbit coupling", "program": "dft", "known_error": "In our tests on 54 crystals with direct gaps over 1.2 eV, it missed the refractive index measured below the gap by 3% on average, while Abbe numbers were about a quarter too high, and absorption near the edge was often only half the measured."}, "notes": ["If p, d or f levels of Hg form a band edge, spin–orbit coupling mixes them, which can brighten a weak or forbidden transition, though not one that parity forbids, and can shrink the spread between polarisations.", "The onsets share the error of HSE06's gap. In our tests on 150 semiconductors to which it gave 1 to 4 eV, HSE06 missed the measured gap by 0.3 eV on average, and was up to about 1 eV too narrow in ionic ones.", "The remaining notes are on the crystal's structure and ground state.", "The gap in r²SCAN+rVV10 is typically 20 to 30% too narrow, by our tests."], "caution": "Some of these results are doubtful; see the notes after them.", "values": {"refractive_index_at_long_wavelengths": 2.55, "electronic_permittivity": 6.51, "refractive_index_at_589_nm": 2.86, "refractive_index_at_589_nm_by_polarisation": {"along a": 2.9, "along b": 2.56, "along c": 3.09}, "birefringence_at_long_wavelengths": 0.327, "birefringence_at_589_nm": 0.533, "abbe_number": null, "onset_of_direct_absorption_at_1_per_μm_eV": 2.39, "onset_above_band_gap_eV": 0.11, "onset_of_direct_absorption_at_10_per_μm_eV": 2.74, "direct_absorption_at_589_nm_per_μm": 0, "efficiency_of_an_ideal_solar_cell_0.5_μm_thick_by_direct_absorption_percent": 14.1}, "structure": {"cell": {"a": 4.077, "b": 15.929, "c": 10.739}, "sites": [["Cs", "4c", 0, 0.2551, 0.25], ["Hg", "4c", 0, 0.5521, 0.25], ["Sc", "4a", 0, 0, 0], ["Se", "4c", 0, 0.9417, 0.25], ["Se", "8f", 0, 0.3838, 0.5308]], "relaxed_in": "r²SCAN+rVV10", "starting_structure": "a calculated one from the Alexandria database"}, "ground_state": {"method": "r²SCAN+rVV10", "program": "dft", "energy_above_hull_meV_per_atom": 40, "magnetic_order": "none"}, "notes_on_the_results": {"notes": ["Every transition is moved up by 0.54 eV, which makes the least direct gap 2.28 eV, as in HSE06. That is also its band gap.", "The transition across r²SCAN+rVV10's least direct gap, at Γ, is weak: its Kane energy 2|p|²/m is 0.33 eV, as a mean over polarisations (0.99 along a, 0.00 along b and 0.00 along c). The first transition at that point whose mean Kane energy is 1 eV or more lies 0.15 eV higher.", "Some polarisation reaches 1 per μm at 2.37 eV, and at 2.77 eV all of them do, a spread of 0.40 eV. By axis, it is first reached at 2.37 eV along a, 2.77 eV along b and 2.45 eV along c.", "Up to 9 eV, the mean ε₂, smoothed by 0.1 eV, has peaks of 8.4 at 3.7 eV and 8.3 at 4.4 eV.", "The mean index rises by 0.3805 from 656 to 486 nm, for an Abbe number of 4.9, which doesn't count, since the crystal absorbs at or near those wavelengths.", "Sunlight (AM1.5G) offers 9.3 mA/cm² above the band gap of 2.28 eV, of which a film 500 nm thick on a mirror, with no reflection at its front, absorbs 7.8. With only the radiative loss of a perfect absorber with that gap, a film's efficiency would be 14.1%.", "Spin–orbit coupling, which is left out, narrows the least direct gap by 0.09 eV, and may move the onsets by as much."]}, "run_times": {"this_property": ["HSE06 single point with band energies (12 atoms, 48 k-points, bands at 1 k-point): 70 s on 16 vCPUs (Intel Xeon).", "r²SCAN+rVV10 single point with independent-particle optics (12 atoms, 81 k-points, 160 bands, k·p interpolation between the k-points): 2.3 min on 4 vCPUs (Intel Xeon).", "r²SCAN+rVV10 single point with independent-particle optics (12 atoms, 81 k-points, 1 k-point for the optics, 33 empty bands): 62 s on 4 vCPUs (Intel Xeon).", "Together these used 32 vCPU-minutes."]}}